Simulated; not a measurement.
{"formula": "YSe2", "space_group": "Immm", "property": "Bader charges", "method": {"name": "r²SCAN+rVV10, with Bader's analysis of the density", "program": "our DFT code", "known_error": "In our tests on over 100 crystals, our DFT code's and VASP's mean charges of an element differed by 0.01 e in the median, and by about 0.3 e at most, in perchlorates, where our DFT code's match a calculation with all the electrons."}, "notes": ["Sites are numbered by element in the order of the structure's list, and are given only where an element's atoms differ by 0.05 e or more.", "A Bader charge is not an oxidation state: in a salt it's usually smaller, and in an alloy it also counts how the atoms share the space.", "Our own script averages the atoms' charges, and gives any maximum of the density on a bond between two like atoms of a non-metal or metalloid to those atoms."], "caution": "The crystal's structure or ground state is in some doubt; see the notes after the results.", "values": {"mean_charges_e": {"Y": 1.94, "Se": -0.97}, "charges_of_unlike_sites_e": {"Se1": -0.68, "Se2": -1.26}, "mean_basin_volumes_Å3": {"Y": 14.9, "Se": 30.6}}, "structure": {"cell": {"a": 4.062, "b": 5.643, "c": 13.27}, "sites": [["Y", "4i", 0, 0, 0.3496], ["Se", "4g", 0, 0.2878, 0], ["Se", "4j", 0.5, 0, 0.2057]], "relaxed_in": "r²SCAN+rVV10", "starting_structure": "a calculated one from the Materials Project"}, "ground_state": {"method": "r²SCAN+rVV10", "program": "our DFT code", "energy_above_hull_meV_per_atom": 41, "magnetic_order": "none"}, "notes_on_the_results": {"notes": ["The remaining notes are on the crystal's structure and ground state.", "Another structure of this formula, one built by analogy with a form of PmSe₂, in space group P2_1/c, lies 29 meV per atom below the crystal.", "In r²SCAN+rVV10, a gap as narrow as this crystal's is often half the real one, or less."]}, "run_times": {"this_property": ["Our DFT code, r²SCAN+rVV10 single point with Bader charges (6 atoms, 240 k-points): 15 s on 4 vCPUs (AMD EPYC)."]}}